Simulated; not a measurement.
{"formula": "C2H4CuN8O2", "space_group": "P-1", "property": "surface energy and band edges", "of": {"face": "(1 0 0)", "termination": "H, with 2 N at 0.52 Å beneath it as cut"}, "method": {"name": "r²SCAN+rVV10 on a slab, with HSE06 for the band edges that are marked so", "program": "dft", "known_error": "Magnets with a gap are untested, and on ten faces of other crystals ionisation energies were on average 0.8 eV too low in r²SCAN and 0.4 eV off in HSE06, and up to 1.7 and 1.1 too low."}, "notes": ["The slab was started in the crystal's magnetic order, and no other was tried at the face.", "Layers, chains or molecules can stay where the learned potential left them, with forces under the limit, so the outer atoms' moves are unsure.", "The moments are sizes, for each element's outermost atoms, however deep those lie. Each is within a sphere whose radius is about 0.4 of its atom's shortest bond, so a change in that bond at the face changes the value by that alone.", "The slab's atoms weren't shaken in DFT, so any distortion that orders the orbitals at the face may have been missed. In our tests with a U on six faces whose ions have a choice of orbitals, shaking lowered two surface energies, by 12 and 23%.", "The slab is bare and stoichiometric. A learned potential (PET-OMat) chose its cut and starting positions, from which r²SCAN+rVV10 relaxed it, with its middle held. A reconstruction may have been missed.", "The remaining notes are on the crystal's structure and ground state.", "r²SCAN binds monovalent Cu in oxides too weakly against divalent Cu and the metal, by about 0.1 eV for each Cu atom in our test against measurement. So it makes Cu₂O unstable against CuO and Cu, though the real one is stable.", "Without a U, the gap in r²SCAN+rVV10 of a compound with moments on an open d shell can be several times too narrow.", "r²SCAN+rVV10 can choose the wrong magnetic order, or give one to a crystal that really has none."], "caution": "The crystal's structure or ground state is in some doubt; see the notes after the results.", "values": {"surface_energy_J_per_m2": 0.28, "ionisation_energy_eV": 7.09, "electron_affinity_eV": 5.52, "ionisation_energy_hse06_eV": 8.36, "electron_affinity_hse06_eV": 4.19, "gap_at_face_eV": 1.58, "tensile_surface_stress_averaged_over_directions_N_per_m": 0.1, "outer_atoms_move_out_from_slab_middle_A": {"H": -0.44}, "moment_within_spheres_of_topmost_atoms_μB": {"Cu": 0.68}, "their_moment_within_spheres_in_the_crystal_μB": {"Cu": 0.71}}, "structure": {"cell": {"a": 7.23, "b": 7.407, "c": 7.354, "alpha": 119.35, "beta": 107.62, "gamma": 91.53}, "sites": [["Cu", "2i", 0.1827, 0.4511, 0.2217], ["C", "2i", 0.4014, 0.2424, 0.6339], ["C", "2i", 0.439, 0.7373, 0.1786], ["O", "2i", 0.1816, 0.1956, 0.9477], ["O", "2i", 0.1733, 0.7096, 0.4812], ["N", "2i", 0.1511, 0.1209, 0.3361], ["N", "2i", 0.1504, 0.6421, 0.9325], ["N", "2i", 0.2411, 0.3075, 0.3925], ["N", "2i", 0.2494, 0.0762, 0.4875], ["N", "2i", 0.2567, 0.6238, 0.103], ["N", "2i", 0.2634, 0.7617, 0.9069], ["N", "2i", 0.3992, 0.3888, 0.5786], ["N", "2i", 0.4462, 0.8246, 0.0595], ["H", "2i", 0.0731, 0.0694, 0.8686], ["H", "2i", 0.1992, 0.8462, 0.4889], ["H", "2i", 0.2164, 0.7324, 0.6328], ["H", "2i", 0.3101, 0.1523, -0.0441]], "relaxed_in": "r²SCAN+rVV10", "starting_structure": "a measured one from the Crystallography Open Database", "slab": {"atoms": 102, "thickness_A": 20.2, "surface_cell": {"a": 7.41, "b": 7.35, "gamma": 119.4}}}, "ground_state": {"method": "r²SCAN+rVV10", "program": "dft", "energy_above_hull_meV_per_atom": 280, "magnetic_order": "ferromagnetic", "kind_of_order_is_decided_in_this_method": false}, "notes_on_the_results": {"notes": ["The cut breaks 4.2 Cu–N (2.25 Å) bonds per nm², besides 4.2 H···N (1.79 Å) hydrogen bonds, for the two new faces together.", "The remaining notes are on the crystal's structure and ground state.", "The magnetic order is undecided, since the lowest states are too close to rank with confidence.", "The gap depends on the order: in r²SCAN+rVV10 and on the same k-points, another state, with opposed spins and no net moment, has a gap that is 0.09 eV wider."]}, "run_times": {"this_property": ["The learned potential PET-OMat, first guess at the structure, which DFT may not use (34 atoms): 23 s on 4 vCPUs (AMD EPYC).", "The learned potential PET-OMat, screening and relaxations of candidate slabs, 4 runs: from 2.7 min (at most 96 atoms, 1 face) to 12 min (at most 200 atoms, 8 faces) on 16 vCPUs, summing to 25 min.", "r²SCAN+rVV10 relaxation in a fixed cell, 6 runs (spin-polarised, cell with vacuum): from 54 s (68 atoms, 9 k-points, 8 steps) to 93 s (102 atoms, 9 k-points, 8 steps) on 16 vCPUs (AMD EPYC), summing to 6.9 min.", "r²SCAN+rVV10 single point, 12 runs (spin-polarised): from 9 s (34 atoms, 36 k-points) to 67 s (102 atoms, 9 k-points, cell with vacuum) on 16 vCPUs (AMD EPYC), summing to 5.8 min.", "r²SCAN+rVV10 single point with band energies, 4 runs (spin-polarised): from 10 s (34 atoms, 3×3×3 k-mesh, bands at 1 k-point) to 1.8 min (102 atoms, 9 k-points, bands at 20 k-points, cell with vacuum) on 16 vCPUs (AMD EPYC), summing to 4.7 min.", "HSE06 single point with band energies (34 atoms, 3×3×3 k-mesh, bands at 4 k-points, spin-polarised): 46 s on 16 vCPUs (AMD EPYC).", "HSE06 single point, 3 runs (68 atoms, 4 k-points, spin-polarised, cell with vacuum): 80 s to 1.7 min each on 16 vCPUs (AMD EPYC), summing to 4.5 min.", "Together these used 13 vCPU-hours.", "These runs were for 3 cuts of its faces together."]}}